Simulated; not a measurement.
{"molecule": "(CH2SiH2)3", "what": "How 1,3,5-trisilacyclohexane ionises, takes up an electron and breaks into ions, in the gas", "formula": "C3H12Si3", "smiles": "C1[SiH2]C[SiH2]C[SiH2]1", "about": "Each species is calculated as one molecule in vacuum, in its lowest form found. Molecules are chosen to fill series, and some have never been made.", "series": ["The ions of carbosilanes, in the gas", "Ions by the loss of H from carbosilanes, in the gas"], "method": {"program": "PySCF 2.15.1, with density fitting. Our own code converges most of its orbitals, by direct minimisation, moves the atoms, and does some of its sums in a faster order.", "structures": "Relaxed in ωB97X-D3(BJ) and def2-TZVP (def2-SVP on C and H past 12 atoms), with core potentials beyond Kr, and with diffuse s and p functions for an anion. Differences of its forces gave the harmonic vibrations. Hirshfeld's charges and spins rest on spherical, spin-restricted Hartree–Fock atoms in their ground configurations, with fractional fillings.", "search": "A neutral's shapes, conformers and spins were searched with the learned potential OrbMol-v2, and then with DFT. Each ion was relaxed in its likely spins, first in def2-SVP, from the neutral's structure, from forms that the potential proposed and, with up to 8 atoms, from stretched and bent ones. It's the lowest form that any start reached, even if its bonds changed. Other isomers weren't searched for, and may lie lower.", "energies": "Differences of single points on those structures, with all electrons and scalar relativity (X2C), in x2c-TZVPPall with diffuse s, p and d functions (on H, x2c-TZVPall with a diffuse s). Each electronic state is the lowest found in ωB97X-D3(BJ), and the other methods start from it. Open shells are unrestricted, and so is a singlet where that was found to lower it. The main method is ωB97M-V, whose VV10 term is added after convergence, and B2GP-PLYP is a double hybrid. Each species has the spin that is lowest in ωB97M-V, unless all three other functionals put another lower. PBE0, and r²SCAN more so, tend to spread a hole or an extra electron too widely, which makes such ions too stable. An anion counts only if it holds its electron, in ωB97M-V and at its own structure, since the energy of one that doesn't depends on the basis.", "CCSD(T)": "On BHandHLYP's determinant of the same state, in x2c-QZVPPall with diffuse s to f functions (on H, x2c-TZVPPall with diffuse s and p). The empty orbitals are cut to the natural ones with fillings over about 10⁻⁴, and MP2 adds the rest. The valence is correlated, with the outer core of groups 1 to 12 and the filled d shell of groups 13 and 14. It isn't extrapolated to a complete basis.", "shared_terms": "Every method's value includes the same spin–orbit shift, from two-component X2C with Boettger's screening, in a split-valence basis, with 30% exact and 70% non-collinear Slater exchange, whose spin part is scaled where a transition metal's spin would otherwise change. In tests that scaling itself lowered a state by up to 0.14 eV (2% of an ionisation energy), and which states had it isn't recorded. The shift can also miss much of a degenerate level's lowering, which matters most in small radicals of heavy metals. Adiabatic values and thresholds are for 0 K, with the same unscaled zero-point energies. Vertical ones have none. An affinity is positive where the anion lies below the neutral."}, "checks_against_measurements": ["On 58 measured vertical ionisation energies of main-group molecules (all closed-shell, and mostly halides, hydrides and organics), ωB97M-V is off by a mean of 0.14 eV (1.3%), which passes the limit of 3% that was set beforehand, as do its trends. Its mean signed error is -0.7%, and its largest is 0.64 eV. Its differences between related molecules are 8% off, and 123 of the 123 that are clearly not zero have the right sign. The other methods' mean errors are PBE0-D3(BJ) 2.6% on 58, r²SCAN-D4 3.9% on 58, B2GP-PLYP-D3(BJ) 1.5% on 58, CCSD(T) 0.8% on 57.", "On 34 measured adiabatic ionisation energies of main-group molecules (mostly small hydrides, halides and alkyls, and none of Ga, In, Sn or Zn), ωB97M-V is off by a mean of 0.16 eV (1.6%), which passes the limit of 3% that was set beforehand, as do its trends. Its mean signed error is -1.5%, and its largest is 0.49 eV. Its differences between related molecules are 6% off, and 62 of the 63 that are clearly not zero have the right sign. The other methods' mean errors are PBE0-D3(BJ) 2.0% on 52, r²SCAN-D4 2.6% on 52, B2GP-PLYP-D3(BJ) 1.4% on 52, CCSD(T) 0.7% on 52. Cases that ωB97M-V was probably fitted to don't count for it.", "On 16 measured thresholds of dissociative ionisation (of halomethanes, three hydrides and three carbonyls), ωB97M-V is off by a mean of 0.25 eV (2.1%), which passes the limit of 3% that was set beforehand, as do its trends. It had no case like this one, so this counts as unchecked.", "Vertical affinities and the other thresholds have no check of their own."], "check_of_the_search": "120 of these molecules, of up to 25 atoms, were drawn at random and calculated again from other starts, with twice the search. Of 63 main-group ones, 59 kept their ionisation energies and adiabatic affinity within 0.05 eV (about 0.5% of an ionisation energy), and in 1 a value changed by over 0.2 eV or only one search found the ion. Of 57 with a transition metal, 54 kept their ionisation energies and adiabatic affinity within 0.05 eV (about 0.5% of an ionisation energy), and in none a value changed by over 0.2 eV or only one search found the ion.", "check_in_a_second_code": "Psi4 1.11 repeated ωB97M-V's single points for 56 small molecules drawn at random, from its own first guess and with no search for the electronic state. Of 99 adiabatic ionisation energies and affinities, 88 agree within 0.02 eV (about 0.2% of an ionisation energy, or 1% of an affinity), and 9 differ by over 0.1 eV. In 8 of those Psi4's total energies are the higher, as they would be if it stopped in a higher state. The median difference is 0.3 meV. ", "ionisation": {"vertical_ionisation_energy": {"eV": {"ωB97M-V": 10.28, "PBE0-D3(BJ)": 9.87, "r²SCAN-D4": 9.62, "B2GP-PLYP-D3(BJ)": 10.31, "CCSD(T)": 10.35}, "agreement": "They agree on its sign, and span 0.73 eV (7% of ωB97M-V's).", "of_which_eV": {"spin–orbit": -0.01}}, "adiabatic_ionisation_energy": {"eV": {"ωB97M-V": 9.37, "PBE0-D3(BJ)": 9.18, "r²SCAN-D4": 9.07, "B2GP-PLYP-D3(BJ)": 9.35, "CCSD(T)": 9.48}, "agreement": "They agree on its sign, and span 0.41 eV (4% of ωB97M-V's).", "of_which_eV": {"zero-point": -0.08, "spin–orbit": 0.0}}, "the_ion's_relaxation_from_the_neutral's_structure_in_ωB97M-V_eV": -0.84, "the_orbital_that_is_emptied_in_ωB97M-V": {"percent_on": {"C 2p": 46, "H 1s": 29, "Si 3p": 23}, "rms_radius_Å": 2.4, "without_that_electron_it_is_a": "doublet"}}, "attachment": {"notes": ["At the neutral's structure, (CH2SiH2)3⁻ isn't bound in these calculations, so no vertical affinity is given.", "No form of (CH2SiH2)3⁻ was found that holds its electron and lies less than 1 eV above (CH2SiH2)3, in ωB97X-D3(BJ) and without zero-point energy."]}, "breaking": {"a_threshold_is": "The least energy that an electron has to bring, for two parts at rest in their lowest forms. An ion can appear later than that, since no barrier or rate of breaking is calculated, and attachment happens only at the molecule's resonances, which aren't calculated either. A negative threshold means that the step gives out energy. To break a bond into neutrals or an ion pair, an electron usually has to excite the molecule first, which can take several eV more than the energy given. Only the breaks that are listed were calculated, and another, such as one within a ligand or the loss of H2 or HX, may need less.", "breaks": [{"parts": [{"species": "C3H11Si3 (SMILES [CH]1[SiH2]C[SiH2]C[SiH2]1)", "spins": {"C3H11Si3 (SMILES [CH]1[SiH2]C[SiH2]C[SiH2]1)": "doublet", "C3H11Si3⁺ (from the SMILES [CH]1[SiH2]C[SiH2]C[SiH2]1)": "singlet", "C3H11Si3⁻ (from the SMILES [CH]1[SiH2]C[SiH2]C[SiH2]1)": "singlet"}, "in_ωB97M-V_eV": {"adiabatic ionisation energy, to C3H11Si3⁺ (from the SMILES [CH]1[SiH2]C[SiH2]C[SiH2]1) (rearranged)": 5.78, "adiabatic electron affinity": 1.88}, "notes": ["C3H11Si3⁺ (from the SMILES [CH]1[SiH2]C[SiH2]C[SiH2]1) has 1 stretched or broken Si–H bond (2.44 Å), 1 new C–H contact at a bonding distance (1.10 Å) and 1 new Si–Si contact at a bonding distance (2.46 Å).", "In the search's def2-SVP, the lowest form with the neutral's bonds is a triplet 3.9 eV higher, which may not be a minimum."]}, {"species": "H", "name": "hydrogen atom", "spins": {"H": "doublet", "H⁺": "singlet", "H⁻": "singlet"}, "in_ωB97M-V_eV": {"adiabatic ionisation energy": 13.45, "adiabatic electron affinity": 0.76}}], "thresholds": [{"bond dissociation energy at 0 K": "(CH2SiH2)3 → C3H11Si3 (SMILES [CH]1[SiH2]C[SiH2]C[SiH2]1) + H", "eV": {"ωB97M-V": 4.2, "PBE0-D3(BJ)": 4.06, "r²SCAN-D4": 3.98, "B2GP-PLYP-D3(BJ)": 4.12, "CCSD(T)": 4.2}, "agreement": "They agree on its sign, and span 0.22 eV (5% of ωB97M-V's).", "of_which_eV": {"zero-point": -0.35, "spin–orbit": 0.0}}, {"dissociative ionisation": "e⁻ + (CH2SiH2)3 → C3H11Si3⁺ (from the SMILES [CH]1[SiH2]C[SiH2]C[SiH2]1) (rearranged) + H + 2 e⁻", "eV": {"ωB97M-V": 9.98, "PBE0-D3(BJ)": 9.85, "r²SCAN-D4": 9.95, "B2GP-PLYP-D3(BJ)": 9.98, "CCSD(T)": 10.12}, "agreement": "They agree on its sign, and span 0.27 eV (3% of ωB97M-V's).", "of_which_eV": {"zero-point": -0.21, "spin–orbit": 0.0}, "dissociation_energy_of_(CH2SiH2)3⁺_into_these_in_ωB97M-V_eV": 0.61}, {"dissociative ionisation": "e⁻ + (CH2SiH2)3 → C3H11Si3 (SMILES [CH]1[SiH2]C[SiH2]C[SiH2]1) + H⁺ + 2 e⁻", "eV": {"ωB97M-V": 17.66, "PBE0-D3(BJ)": 17.7, "r²SCAN-D4": 17.59, "B2GP-PLYP-D3(BJ)": 17.7, "CCSD(T)": 17.8}, "agreement": "They agree on its sign, and span 0.21 eV (1% of ωB97M-V's).", "of_which_eV": {"zero-point": -0.35, "spin–orbit": 0.0}, "dissociation_energy_of_(CH2SiH2)3⁺_into_these_in_ωB97M-V_eV": 8.28}, {"dissociative attachment": "e⁻ + (CH2SiH2)3 → C3H11Si3⁻ (from the SMILES [CH]1[SiH2]C[SiH2]C[SiH2]1) + H", "eV": {"ωB97M-V": 2.32, "PBE0-D3(BJ)": 2.31, "r²SCAN-D4": 2.25, "B2GP-PLYP-D3(BJ)": 2.33, "CCSD(T)": 2.29}, "agreement": "They agree on its sign, and span 0.08 eV (3% of ωB97M-V's).", "of_which_eV": {"zero-point": -0.4, "spin–orbit": 0.0}}, {"dissociative attachment": "e⁻ + (CH2SiH2)3 → C3H11Si3 (SMILES [CH]1[SiH2]C[SiH2]C[SiH2]1) + H⁻", "eV": {"ωB97M-V": 3.44, "PBE0-D3(BJ)": 3.48, "r²SCAN-D4": 3.31, "B2GP-PLYP-D3(BJ)": 3.61, "CCSD(T)": 3.48}, "agreement": "They agree on its sign, and span 0.30 eV (9% of ωB97M-V's).", "of_which_eV": {"zero-point": -0.35, "spin–orbit": 0.0}}, {"ion pair": "e⁻ + (CH2SiH2)3 → C3H11Si3⁺ (from the SMILES [CH]1[SiH2]C[SiH2]C[SiH2]1) (rearranged) + H⁻ + e⁻", "eV": {"ωB97M-V": 9.22, "PBE0-D3(BJ)": 9.26, "r²SCAN-D4": 9.27, "B2GP-PLYP-D3(BJ)": 9.47, "CCSD(T)": 9.4}, "agreement": "They agree on its sign, and span 0.25 eV (3% of ωB97M-V's).", "of_which_eV": {"zero-point": -0.21, "spin–orbit": 0.0}}]}], "notes": ["In ωB97M-V the lowest dissociative ionisation here is e⁻ + (CH2SiH2)3 → C3H11Si3⁺ (from the SMILES [CH]1[SiH2]C[SiH2]C[SiH2]1) (rearranged) + H + 2 e⁻, at 9.98 eV. It's the lowest in the other methods too.", "Of the thresholds given, the lowest whose ion keeps its own bonds is e⁻ + (CH2SiH2)3 → C3H11Si3 (SMILES [CH]1[SiH2]C[SiH2]C[SiH2]1) + H⁺ + 2 e⁻, at 17.66 eV.", "In ωB97M-V the lowest dissociative attachment here is e⁻ + (CH2SiH2)3 → C3H11Si3⁻ (from the SMILES [CH]1[SiH2]C[SiH2]C[SiH2]1) + H, at 2.32 eV. It's the lowest in the other methods too."]}, "structures": [{"species": "(CH2SiH2)3", "spin": "singlet", "starts_relaxed": {"by the learned potential": 16, "by DFT": 1}, "in_ωB97X-D3(BJ)": {"parts": [{"part": "CH2", "count": 1, "distances_Å": {"C–H": [1.102, 1.104]}, "Hirshfeld_charge_e": -0.17}, {"part": "SiH2", "count": 2, "distances_Å": {"C–Si": 1.869, "Si–H": [1.49, 1.49]}, "Hirshfeld_charge_e": 0.17}, {"part": "CH2", "count": 2, "distances_Å": {"Si–C": 1.869, "C–H": [1.102, 1.104]}, "Hirshfeld_charge_e": -0.17}, {"part": "SiH2", "count": 1, "distances_Å": {"C–Si": [1.869, 1.869], "Si–H": [1.49, 1.49]}, "Hirshfeld_charge_e": 0.17}], "zero_point_energy_eV": 3.675, "atoms_Å": "C 0.000 0.000 0.000; Si -1.378 -0.807 0.972; C -2.951 0.183 0.767; Si -2.731 1.967 1.281; C -1.332 2.732 0.305; Si 0.266 1.781 0.501; H 0.934 -0.569 0.133; H -0.255 -0.033 -1.073; H -1.581 -2.215 0.525; H -1.005 -0.839 2.414; H -3.254 0.153 -0.294; H -3.762 -0.278 1.353; H -3.994 2.731 1.076; H -2.400 2.020 2.732; H -1.609 2.744 -0.763; H -1.186 3.778 0.618; H 1.349 2.401 -0.314; H 0.690 1.829 1.929"}}, {"species": "(CH2SiH2)3⁺", "spin": "doublet", "⟨S²⟩_in_ωB97M-V": 0.76, "starts_relaxed": {"by the learned potential": 28, "by DFT": 2}, "in_ωB97X-D3(BJ)": {"parts": [{"part": "CH2", "count": 1, "distances_Å": {"C–H": [1.099, 1.099]}, "Hirshfeld_charge_e": 0.1, "Hirshfeld_spin": 0.5}, {"part": "SiH2", "count": 1, "distances_Å": {"C–Si": 1.973, "Si–H": [1.475, 1.497]}, "Hirshfeld_charge_e": 0.41, "Hirshfeld_spin": 0.24}, {"part": "CH2", "count": 1, "distances_Å": {"Si–C": 1.829, "C–H": [1.102, 1.105]}, "Hirshfeld_charge_e": -0.1, "Hirshfeld_spin": 0.01}, {"part": "SiH2", "count": 1, "distances_Å": {"C–Si": 1.884, "Si–H": [1.477, 1.483]}, "Hirshfeld_charge_e": 0.28, "Hirshfeld_spin": 0.0}, {"part": "CH2", "count": 1, "distances_Å": {"Si–C": 1.884, "C–H": [1.102, 1.105]}, "Hirshfeld_charge_e": -0.1, "Hirshfeld_spin": 0.01}, {"part": "SiH2", "count": 1, "distances_Å": {"C–Si": [1.829, 1.974], "Si–H": [1.475, 1.497]}, "Hirshfeld_charge_e": 0.41, "Hirshfeld_spin": 0.24}], "zero_point_energy_eV": 3.594, "atoms_Å": "C 0.000 0.000 0.000; Si -1.418 -0.651 1.208; C -2.987 0.254 0.954; Si -2.854 2.072 1.432; C -1.383 2.783 0.494; Si 0.148 1.817 0.757; H 0.932 -0.568 0.123; H -0.322 0.013 -1.051; H -1.296 -2.000 0.569; H -0.897 -0.625 2.587; H -3.315 0.155 -0.094; H -3.757 -0.214 1.592; H -4.095 2.799 1.097; H -2.556 2.147 2.884; H -1.608 2.847 -0.583; H -1.205 3.810 0.861; H 1.289 2.076 -0.178; H 0.579 1.697 2.162"}}], "run_times": ["search over shapes, conformers and spins, with the learned potential OrbMol-v2, 2 runs (17 to 18 atoms): 20 to 28 s each on 4 vCPUs (AMD EPYC).", "ωB97X-D3(BJ) relaxations of a neutral species, with its vibrations, and its single points in four functionals and with spin–orbit coupling, and its ions at that structure, its Hartree–Fock orbitals and its dipole in small fields, in PySCF, 2 runs (17 to 18 atoms): 490 to 529 s each on 8 vCPUs (AMD EPYC).", "CCSD(T) in a quadruple-zeta basis, in PySCF, 9 runs (17 to 18 atoms): 174 to 1,312 s each on 16 vCPUs (AMD EPYC, Intel Xeon).", "search over the ions' shapes, conformers and spins, with the learned potential OrbMol-v2, 2 runs (17 to 18 atoms): 87 to 219 s each on 4 vCPUs (AMD EPYC).", "ωB97X-D3(BJ) relaxations of a cation, with its vibrations, and its single points in four functionals and with spin–orbit coupling, in PySCF, 2 runs (17 to 18 atoms): 556 to 588 s each on 8 vCPUs (AMD EPYC).", "ωB97X-D3(BJ) relaxations of an anion, in PySCF (18 atoms): 163 s on 8 vCPUs (Intel Xeon).", "ωB97X-D3(BJ) relaxations of an anion, with its vibrations, and its single points in four functionals and with spin–orbit coupling, in PySCF (17 atoms): 569 s on 8 vCPUs (AMD EPYC).", "ωB97X-D3(BJ) relaxations of a neutral species, with its vibrations, and its single points in four functionals and with spin–orbit coupling, and its ions at that structure, its Hartree–Fock orbitals and its dipole in small fields, in PySCF (1 atoms): 6 s on 4 vCPUs (AMD EPYC).", "CCSD(T) in a quadruple-zeta basis, in PySCF, 3 runs (1 atoms): 4 s each on 4 vCPUs (AMD EPYC).", "ωB97X-D3(BJ) relaxations of a cation, with its vibrations, and its single points in four functionals and with spin–orbit coupling, in PySCF (1 atoms): 4 s on 4 vCPUs (AMD EPYC).", "ωB97X-D3(BJ) relaxations of an anion, with its vibrations, and its single points in four functionals and with spin–orbit coupling, in PySCF (1 atoms): 4 s on 4 vCPUs (AMD EPYC)."]}